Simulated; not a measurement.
{"formula": "YPt6Zn", "space_group": "P4/mmm", "property": "electric field gradients and quadrupole couplings", "method": {"name": "r²SCAN", "program": "dft", "known_error": "These runs use's own PAW data, which differ from the ground state's."}, "notes": ["The gradients are for atoms at rest. Vzz is the tensor's principal value of largest size. A coupling is the size of eQVzz/h, for the isotope's tabulated quadrupole moment Q (Stone, IAEA, INDC(NDS)-0833, 2021). A site's number counts its element's sites in the structure's order.", "Spin–orbit coupling is left out, which can move the gradients at and beside Pt. In our tests it moved some heavy elements' by next to nothing, and Bi's in Bi₂Se₃ by over half."], "caution": "Some of these results are doubtful; see the notes after them.", "values": {"sites": {"Y": {"Vzz_1e21_V_per_m2": -0.95, "asymmetry": 0.0}, "Pt1": {"Vzz_1e21_V_per_m2": -20.6, "asymmetry": 0.0, "Vzz_axis": "along c"}, "Pt2": {"Vzz_1e21_V_per_m2": -0.78, "asymmetry": 0.0, "Vzz_axis": "along c"}, "Pt3": {"Vzz_1e21_V_per_m2": -6.49, "asymmetry": 0.12, "Vzz_axis": "at right angles to c"}, "Zn": {"Vzz_1e21_V_per_m2": -0.43, "asymmetry": 0.0, "isotope": "67Zn", "quadrupole_coupling_size_MHz": 1.26, "highest_NQR_line_MHz": 0.379}}}, "structure": {"cell": {"a": 4.023, "c": 7.903}, "sites": [["Y", "1a", 0, 0, 0], ["Pt", "1c", 0.5, 0.5, 0], ["Pt", "1d", 0.5, 0.5, 0.5], ["Pt", "4i", 0, 0.5, 0.2662], ["Zn", "1b", 0, 0, 0.5]], "relaxed_in": "r²SCAN", "starting_structure": "a calculated one from the Alexandria database"}, "ground_state": {"method": "r²SCAN", "program": "dft", "energy_above_hull_meV_per_atom": 5, "magnetic_order": "none"}, "notes_on_the_results": {"notes": ["At Pt2, a coarser mesh of k-points changes the gradient by 6%.", "By Löwdin's projections in the DFT code, Pt1's d orbitals hold 9.02 electrons, and dxy + dx²−y² − (dxz + dyz)/2 − dz² is +0.05, with z along the axis of Vzz; Pt2's d orbitals hold 9.00 electrons, and dxy + dx²−y² − (dxz + dyz)/2 − dz² is +0.12, with z along the axis of Vzz; Pt3's d orbitals hold 9.03 electrons, and dxy + dx²−y² − (dxz + dyz)/2 − dz² is +0.11, with z along the axis of Vzz. These counts move charge from anions to cations, so they compare only between sites with like neighbours, and to about 0.03 electron. A positive imbalance makes Vzz more positive, but uneven p orbitals, which aren't counted, often outweigh it.", "The gradient at Pt1, Pt2 and Pt3 is what is left of large parts that cancel.", "At Y and Zn, a coarser mesh of k-points may change the gradient by up to a quarter, or by 0.04 × 10²¹ V/m² where it is small.", "We haven't compared a gradient at Pt1, Pt2 and Pt3 with measurement, so the known error doesn't cover it."]}, "run_times": {"this_property": ["r²SCAN single point with electric field gradients (8 atoms, 3,150 k-points): 52 s on 4 vCPUs (Intel Xeon).", "r²SCAN single point with electric field gradients on a coarser k-mesh as a check (8 atoms, 1,440 k-points): 68 s on 4 vCPUs (Intel Xeon).", "r²SCAN single point (8 atoms, 648 k-points): 23 s on 4 vCPUs (AMD EPYC).", "Together these used 9.5 vCPU-minutes."]}}